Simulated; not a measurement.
{"formula": "SiC", "space_group": "P6_3mc", "property": "point defect", "of": {"defect": "Ge on C's site", "site": ["C", "2b", "1/3", "2/3", 0.4381]}, "method": {"name": "r²SCAN supercell at one k-point, searched from several starting structures in PBEsol, corrected for its size, and set against HSE06's band edges, with the energies of the states that are stable or nearly so from a larger supercell of 184 atoms", "program": "VASP 6.6.1, with our DFT code for the band edges and the permittivity, and pydefect 0.10.1 for the correction", "known_error": "This sort of defect wasn't checked systematically, but donors' levels deeper than 0.1 eV were 0.4 eV from measured ones on average, and anion vacancies' 0.6 eV; formation energies were 0.5 eV off for Schottky and Frenkel pairs, nearly all in halides, and a like calculation of neutral oxygen vacancies was 0.8 eV off; those tests had no larger supercell."}, "notes": ["The remaining notes are on the crystal's structure and ground state.", "A crystal with this formula and space group has been made, but this one began from another, predicted structure, and needn't have the same arrangement of atoms.", "The gap in r²SCAN is typically 20 to 30% too narrow, by our tests."], "caution": "Some of these results are doubtful; see the notes after them.", "values": {"host_band_gap_eV": 3.14, "stable_charges": [1, 0], "further_charges_may_be_stable": true, "transition_levels": [{"charges": "+1/0", "above_valence_band_eV": 0.66, "below_conduction_band_eV": 2.49}], "formation_energy_with_fermi_level_at_valence_band_top_eV": {"+1": 3.58, "0": 4.23}, "formation_energy_with_fermi_level_in_mid_gap_eV": 4.23, "growth_for_these_energies": {"favours_the_defect": "most", "chemical_potentials_from_elements_at_0_K_eV": {"Ge": 0.0, "C": -0.6}, "in_equilibrium_with": ["elemental Ge", "elemental Si"]}, "unpaired_electrons": {"+1": 1, "0": 0}, "capture_of_a_carrier": {"charge_before": 1, "captures": "electron", "zero_phonon_line_eV": 2.49, "relaxation_energy_eV": 0.28, "mean_phonon_energy_meV": 87, "huang_rhys_factor": 3.2, "classical_barrier_to_nonradiative_capture_eV": 4.45, "emission_peak_if_radiative_eV": 2.21, "emission_width_at_300_K_eV": 0.38}}, "structure": {"cell": {"a": 3.078, "c": 10.076}, "sites": [["Si", "2a", 0, 0, 0], ["Si", "2b", "1/3", "2/3", 0.2501], ["C", "2a", 0, 0, 0.1874], ["C", "2b", "1/3", "2/3", 0.4381]], "relaxed_in": "r²SCAN", "starting_structure": "a calculated one from the Alexandria database"}, "ground_state": {"method": "r²SCAN", "program": "our DFT code", "energy_above_hull_meV_per_atom": 0, "magnetic_order": "none"}, "notes_on_the_results": {"notes": ["Charges from +4 to −2 were calculated, in a supercell of 96 atoms whose images lie 10.1 Å apart. There, at one mean-value k-point, away from Γ, VASP relaxed 61 defect structures with PBEsol, and then, with r²SCAN, the best at each charge that the defect held. A relaxation stops, often at its first step in the second functional, once it is predicted to gain under 4 meV more in the first or 8 meV in the second, and that gain is counted. One that runs out of steps may have up to 50 meV left. The size correction (after Kumagai and Oba) uses a static permittivity of 9.8 to 10.4 by axis. Each of two sites of C had its own search through the charges. The numbers here are for the site C2, on which the defect costs least in r²SCAN, to within 0.1 eV, in mid-gap.", "Aligned by the mean electrostatic potential, HSE06's valence-band top lies 0.49 eV below r²SCAN's, and its conduction-band bottom 0.04 eV above r²SCAN's, whose gap is 2.61 eV with the supercell's settings. Unless it is said below, a deep level stays put while those edges move, so its depth changes by that edge's shift.", "With r²SCAN, VASP also relaxed the states that are stable or nearly so in a larger supercell, of 184 atoms whose images lie 13.0 Å apart, and corrected them likewise. That changed their energies by −0.13 eV at +2, +0.02 eV at +1, +0.03 eV at +1 with the hole trapped and −0.03 eV at 0. The results include those changes, while the structures, the relaxation that follows a capture and any other state's energy are the first cell's. Counting from the valence-band top, the first cell alone gave (+2/+1) at 0.12 eV; (+1/0) at 0.71 eV. Not all of that is settled. A still larger cell might move (+2/+1) by up to as much again, either way.", "It isn't clear whether one of its orbitals shifts with a band edge from r²SCAN to HSE06, which leaves its level (+2/+1) unsettled.", "At a charge of 0, it has 4 Si at 2.16 Å, where C had 4 Si at 1.89 Å. At a charge of +1, with one unpaired electron, it has 4 Si at 2.15 to 2.21 Å, where C had 4 Si at 1.89 Å. At a charge of +2, with two unpaired electrons, it has 4 Si at 2.19 to 2.25 Å, where C had 4 Si at 1.89 Å.", "At a charge of +1 the defect can capture an electron from the conduction-band bottom, which frees 2.49 eV. The atoms then move, by 0.7 amu^½ Å in mass-weighted distance, and give 0.28 eV to phonons, so the emission peaks at 2.21 eV. Of that relaxation, 0.09 eV is the correction for the cell's size, mostly for the ions' polarisation beyond it. The motion and its forces are only those within the cell. By the forces that set off that motion, the phonons' mean energy is 87 meV, and so the Huang–Rhys factor is 3.2. That makes the band 0.36 eV wide at half its height in the cold, and 0.38 eV at 300 K. The two states' parabolas cross 4.4 eV up, which is the classical barrier to capture without light. Any error in HSE06's gap passes into these energies. Stiff modes rule the phonons' mean energy, so the Huang–Rhys factor is a lower bound. In our tests in GaN, this method's emission peaks were 0.15 to 0.9 eV too low.", "The levels on the other site are only for information, and are from r²SCAN's energies in the first supercell, counted from HSE06's valence-band top. On C1 it costs 0.01 eV more in mid-gap, and has (+2/+1) at 0.20 eV; (+1/0) at 0.70 eV, though not all of that is settled.", "The energy at a charge of +2 turns on whether one of its orbitals shifts with a band edge from r²SCAN to HSE06, so neither that nor its levels are settled. Whether a charge more positive than +1 is stable isn't known, since that turns on an energy that this method can't give.", "These numbers aren't settled, and are only for information. With the Fermi level at the valence-band top, the formation energy came out at 5.26 eV at a charge of +4, 3.75 eV at +3 and 3.31 eV at +2. Counted from the valence-band top, the runs put the level (+2/+1) at 0.26 eV.", "The supercell's shape and volume were held, and the strain around this Ge reaches its images, so the formation energies may be too high or too low.", "Each charge's spin was chosen at a k-point that splits degenerate levels, and in PBEsol unless another came close there, so a higher one may be the true one. An electron that might trap itself beside it wasn't sought. Only the nearest neighbours are listed, so longer bonds may be left out. An element's sites are numbered in the order in which the structure lists them. HSE06 often makes so wide a gap too narrow, by a few tenths of an eV or, in the widest, by over 2 eV, so levels may lie further from one edge or both than is given, and one just inside the true gap may be missed. The edges' error also passes into the formation energies of charged states, and of those with a shallow or localised carrier.", "The functionals r²SCAN and HSE06 agree that this defect can turn positive (a donor level), but not on its charges: in r²SCAN it is stable at a charge of +1 and 0; in HSE06 at +2, +1 and 0. A level counts here however deep it is, and needn't dope the crystal. In r²SCAN a state at a disputed charge isn't counted, so that difference may not be real. Further charges may be stable in r²SCAN. The one level that can be compared is (+1/0): r²SCAN and HSE06 put it 21% and 14% of the way up their gaps, and differ by 7% of the gap. These results aren't independent: the hybrid starts from r²SCAN's structures and spins and tries no other charge, and r²SCAN takes HSE06's band edges. The defect wasn't calculated in DD-RSH-CAM.", "Across a series of dopants on C's site in this crystal, r²SCAN, HSE06 and DD-RSH-CAM mostly agree on the trend of the levels that all three give as values. Among 26 dopants, 612 pairs of those levels have the same charges and lie at least 5% of the gap apart in some functional, and all three put 551 of these pairs in the same order. That leaves out any level that one of them doesn't settle, on which they may agree less. On whether a dopant can turn positive, negative, both or neither anywhere in the gap, they agree for 20 of the 24 whose stable charges all three give."]}, "run_times": {"this_property": ["Our DFT code, r²SCAN single point (8 atoms, 192 k-points): 10 s on 4 vCPUs (Intel Xeon).", "Our DFT code, HSE06 single point with band energies (8 atoms, 192 k-points, bands at 2 k-points): 10 s on 16 vCPUs (Intel Xeon).", "Our DFT code, r²SCAN single point with band energies (8 atoms, 300 k-points, bands at 4 k-points): 7 s on 4 vCPUs (Intel Xeon).", "Our DFT code, r²SCAN DFPT Γ-point phonons, permittivity and Born charges with their ground state (8 atoms, 192 k-points, further k-points of its own for the field's response): 13 s on 16 vCPUs (Intel Xeon).", "pydefect, finite-size charge corrections, 74 runs: 2 to 5 s each on 4 vCPUs (AMD EPYC), summing to 3.5 min.", "Its runs, timed or not, include those on the perfect crystal, and any on an element, but not those behind its hull of competing phases."]}}